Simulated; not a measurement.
{"material": "amorphous Si₉₃Al₇ oxynitride with 72% N", "nominal_atomic_percent": {"Al": 2.86, "N": 42.55, "O": 16.55, "Si": 38.04}, "how_its_cells_were_made": "The learned potential PET-MAD-S 1.6 cooled 6 melts of about 99 atoms (starting temperature 3700 to 4300 K) at 80 to 95 K/ps, with its pressure corrected to DFT's, to 45% of their starting temperature, and then to 300 K in a few ps. VASP, in r²SCAN+rVV10 without spin, then relaxed each glass's atoms and volume at 0 K. Springs kept the hot anions from pairing. So fast a quench leaves more disorder than a real glass has, and the composition may really crystallise or unmix.", "cell": "Number 4 of 6. One cell's values scatter about the glass's.", "atoms_in_the_cell": {"Al": 2, "N": 42, "O": 16, "Si": 38}, "structure": {"method": "A learned potential's quench, last relaxed in r²SCAN+rVV10 by our DFT code.", "cubic_cell_side_angstrom": 10.384, "positions_angstrom": {"Al": [[4.38, 9.05, 9.59], [8.99, 5.19, 3.07]], "N": [[5.6, 5.88, 1.67], [6.99, 8.72, 8.16], [0.54, 8.25, 7.03], [4.0, 8.17, 0.77], [4.17, 2.88, 8.02], [5.28, 9.37, 5.87], [5.2, 3.27, 2.99], [9.41, 6.89, 8.76], [9.04, 9.14, 9.4], [8.16, 0.19, 1.28], [9.85, 3.79, 3.97], [1.41, 6.24, 5.06], [4.47, 7.84, 8.15], [5.33, 5.06, 8.26], [4.32, 3.33, 0.38], [1.22, 7.4, 10.37], [9.57, 8.2, 1.56], [1.31, 9.74, 8.76], [0.19, 6.31, 2.7], [4.62, 0.48, 9.64], [0.51, 5.01, 0.27], [8.37, 6.84, 3.85], [3.76, 0.5, 4.14], [2.47, 8.95, 5.65], [7.74, 0.49, 6.71], [0.11, 8.83, 4.31], [0.55, 0.57, 6.19], [9.23, 2.76, 6.53], [3.43, 1.44, 1.98], [10.34, 0.66, 0.32], [8.67, 5.54, 1.17], [1.42, 3.4, 5.85], [2.49, 1.72, 9.67], [8.07, 1.31, 9.04], [1.07, 1.33, 3.61], [3.16, 0.42, 7.08], [6.47, 7.23, 5.8], [7.44, 4.51, 4.52], [6.31, 1.72, 4.54], [0.89, 5.3, 7.88], [8.84, 5.45, 6.34], [3.18, 5.49, 9.41]], "O": [[9.04, 2.91, 0.79], [6.97, 6.78, 9.93], [7.02, 9.54, 3.91], [6.5, 8.47, 1.56], [8.91, 0.71, 4.3], [6.71, 4.06, 0.61], [8.87, 4.33, 8.93], [0.44, 2.01, 8.36], [3.25, 5.69, 6.74], [6.79, 3.06, 7.24], [5.77, 0.63, 2.13], [4.96, 7.88, 3.46], [2.64, 6.77, 2.45], [5.07, 3.98, 5.59], [2.01, 9.42, 2.15], [2.0, 4.22, 3.3]], "Si": [[1.63, 9.8, 7.02], [3.66, 1.3, 8.4], [9.45, 9.61, 0.69], [9.38, 4.31, 0.1], [7.95, 10.14, 8.25], [8.0, 7.72, 9.12], [0.46, 2.19, 6.75], [2.46, 0.48, 2.94], [7.45, 0.6, 5.0], [7.01, 5.66, 0.72], [1.04, 3.1, 4.09], [5.92, 8.4, 4.63], [5.35, 3.75, 7.17], [9.67, 7.76, 3.26], [1.66, 5.83, 3.4], [1.52, 5.7, 9.49], [5.15, 7.53, 1.86], [1.06, 0.91, 9.44], [6.89, 9.93, 2.14], [8.91, 3.96, 5.38], [4.83, 1.51, 3.17], [5.75, 8.24, 7.08], [6.08, 3.41, 4.44], [9.56, 5.45, 7.88], [7.7, 6.17, 5.25], [2.42, 8.02, 1.34], [8.0, 2.06, 7.47], [4.19, 4.09, 9.27], [4.05, 6.19, 8.08], [1.76, 5.09, 6.37], [8.79, 1.44, 0.25], [5.3, 4.11, 1.53], [3.73, 10.08, 5.63], [1.15, 7.92, 5.48], [10.26, 6.58, 0.99], [3.77, 1.66, 0.39], [0.07, 0.22, 4.58], [0.22, 8.32, 8.68]]}}, "density": {"method": "The volume that VASP's r²SCAN+rVV10 gave after the learned potential's quench.", "known_error": "It was 4% from the measured density (root mean square) in 45 oxide glasses and dense films.", "g_per_cm3": 2.92}, "thermal_conductivity": {"method": "Calculated by the harmonic theory of Allen and Feldman, in r²SCAN+rVV10 without spin, by our plane-wave PAW DFT code. That relaxed the cell's atoms again at its volume, to 0.003 eV/Å, and found its force constants by perturbation theory, at 500 eV and Γ. They were interpolated to 4×4×4 wavevectors, with the long-ranged forces of the Born charges. A mode's diffusivity sums its couplings to the others by the heat flux, and we gave that sum's delta function a Gaussian's standard deviation of 1.9 meV, which is four spacings of the lower half of the modes. The modes have Bose–Einstein statistics, and the structure is frozen at every temperature. Anharmonicity, the long free paths of sound waves, any electrons' heat and a film's interfaces are left out.", "known_error": "It usually reads low, and it failed its check on films. For about 55 bulk oxide glasses at room temperature, it gave a median 0.8 of the measured value, and 0.65 to 1.1 for eight in ten. About a quarter of those were measured as diffusivities, which we multiplied by our own heat capacities. For 19 oxide and nitride films the median was 0.8 too, but that range was 0.5 to 1.6, and it predicted the changes between one laboratory's films no better than assuming none. In–Zn and In–Ga–Zn oxides read 0.45 to 0.75, and no oxide of Hf or Zr could be checked. Other temperatures are nearly unchecked, and the cold values can be much lower still, as Si₃N₄'s was at 100 K.", "cautions": ["Some of these results are doubtful; see the notes after them."], "at_300_k_w_per_m_k": 1.29, "along_x_y_and_z_at_300_k_w_per_m_k": [1.08, 1.42, 1.38], "by_temperature_w_per_m_k": {"100 K": 0.473, "150 K": 0.762, "200 K": 0.989, "250 K": 1.16, "300 K": 1.29, "400 K": 1.47, "500 K": 1.58, "600 K": 1.65}, "notes_on_the_results": {"cautions": ["In this cell, halving or doubling the Gaussian changes the value at 100 K by 13%."]}}, "dielectric_response": {"method": "Perturbation theory in r²SCAN+rVV10 by our DFT code, on a shifted 2×2×2 mesh, with the ions' part from the harmonic modes at Γ. One soft mode can dominate that part in a cell.", "known_error": "These weren't themselves checked against measurements. In 356 oxide cells both constants were a median 2% above those of a method in VASP, whose static constant erred by about 25% against measured oxides. That one was 1.6 to 1.8 times too high for five of nine films with much La or Zr, and only 0.4 to 0.6 of the four highest measured constants, those of Nb₂O₅, SrTa₂O₆, LaLuO₃ and a bismuth borate.", "electronic_dielectric_constant": 3.62, "static_dielectric_constant": 7.5, "mean_born_charges_e": {"Al": 2.71, "N": -2.33, "O": -1.95, "Si": 3.25}}, "run_times": ["r²SCAN+rVV10 relaxation, perturbation theory with a field and Allen–Feldman sums in our DFT code (98 atoms): 351 s on 16 vCPUs (AMD EPYC)."]}